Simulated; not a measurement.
{"formula": "Hf3Mn7Fe2", "space_group": "R-3m", "property": "Bader charges", "method": {"name": "r²SCAN, with Bader's analysis of the density", "program": "our DFT code", "known_error": "In our tests on over 100 crystals, our DFT code's and VASP's mean charges of an element differed by 0.01 e in the median, and by about 0.3 e at most, in perchlorates, where our DFT code's match a calculation with all the electrons."}, "notes": ["Sites are numbered by element in the order of the structure's list, and are given only where an element's atoms differ by 0.05 e or more.", "A range is over the atoms of one site, which the magnetic order or its distortion makes unlike.", "A Bader charge is not an oxidation state: in a salt it's usually smaller, and in an alloy it also counts how the atoms share the space.", "Our own script averages the atoms' charges, and gives any maximum of the density on a bond between two like atoms of a non-metal or metalloid to those atoms.", "Electrons between the atoms, as in an electride, count as an atom's unless the density has a maximum there.", "The values leave out spin–orbit coupling.", "The remaining notes are on the crystal's structure and ground state.", "r²SCAN puts the magnetic metals Cr, Fe and Co too low in energy beside many of their compounds, so one that has been made can seem unstable, most of all where that element is among its competing phases.", "A non-collinear magnetic order, of which none was calculated, may be lower.", "r²SCAN can give a metal moments that are too large, or that the real one lacks, and can choose the wrong order.", "r²SCAN's large moments on Mn made several metals' volumes over 5% too large in our tests."], "caution": "The crystal's structure or ground state is in some doubt; see the notes after the results.", "structure": {"cell": {"a": 5.02, "c": 24.386}, "sites": [["Hf", "3a", 0, 0, 0], ["Hf", "6c", 0, 0, 0.1427], ["Mn", "3b", 0, 0, 0.5], ["Mn", "18h", 0.1647, 0.8353, 0.2525], ["Fe", "6c", 0, 0, 0.334]], "relaxed_in": "r²SCAN", "starting_structure": "a calculated one from the Alexandria database"}, "values": {"mean_charges_e": {"Hf": 1.33, "Mn": -0.38, "Fe": -0.65}, "charges_of_unlike_sites_e": {"Hf1": 1.57, "Hf2": 1.21, "Mn1": -0.54, "Mn2": {"from": -0.38, "to": -0.33}}, "mean_basin_volumes_Å3": {"Hf": 15.3, "Mn": 14.6, "Fe": 14.4}}, "ground_state": {"method": "r²SCAN", "program": "our DFT code", "energy_above_hull_meV_per_atom": 128, "magnetic_order": "antiferromagnetic", "kind_of_order_is_decided_in_this_method": false}, "notes_on_the_results": {"notes": ["The remaining notes are on the crystal's structure and ground state.", "The magnetic order is undecided, since the lowest states are too close to rank with confidence.", "In its magnetic order, a distortion strains the crystal by up to 2.4% and shifts atoms by up to 0.07 Å, which is averaged out in the structure that is given."]}, "run_times": {"this_property": ["Our DFT code, r²SCAN single point with Bader charges (24 atoms, 289 k-points, spin-polarised): 10 min on 16 vCPUs (AMD EPYC)."]}}